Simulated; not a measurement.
{"formula": "Ba5Ca2Nb3O15", "space_group": "I4/m", "property": "orbital make-up of the electronic states", "method": {"name": "r²SCAN, with Löwdin's projections of the states", "program": "our DFT code", "known_error": "In our tests on 61 crystals, our DFT code and VASP agreed within 0.05 eV on a centre and 1 point on a share nine times in ten, but another choice of orbitals often changes a share by 10 to 60% of itself, and typically moves a centre by 0.1 eV, or by 0.3 for an early metal's d and 0.7 for a metal's p."}, "notes": ["Our DFT code projects the states on free atoms' orbitals, made orthogonal by Löwdin's method, and our own script averages over energy, so counts and shares are approximate.", "A shell's centre is the mean energy of the middle 80% of its filled states, over all its element's atoms, and its marks are the means around their 10% and 90% points. Its count includes its share of the bonds, so a formally empty shell has one too.", "What a shell has below the lowest energy that is counted, as in the 2s bands of N, O and F, is left out, so its count can be short.", "Energies are from the Fermi level, and states are counted down to −12 eV, or −17 for Ba 5p. A shell may have gaps between its marks, so its centre is a mean and needn't be a level. Weight in a distant band can pull a mark far out, and the centre too.", "Densities of states are of both spins, and are converged to about 5%, except beside narrow peaks and in dips. Those at the Fermi level are averaged over about 0.1 eV, so beside a steep edge they take in its tail.", "The rest of the states lies in shells that aren't named, such as most elements' outer s, or in no orbital, as between the atoms. Most metals' empty p shells aren't projected on, so their neighbours' counts and shares take in part of that weight.", "The empty d shells of Ba and Ca are projected on for the shares, and not for the counts.", "The d shells of Ba and Ca are wide enough to take in part of the neighbours' states, so their weight at the Fermi level can be too high.", "These states are calculated without spin–orbit coupling, which would split Ba 5p.", "The remaining notes are on the crystal's structure and ground state.", "Without a U, r²SCAN can turn an insulating oxide or halide with moments into a metal.", "r²SCAN can give a metal moments that are too large, or that the real one lacks, and can choose the wrong order."], "caution": "The crystal's structure or ground state is in some doubt; see the notes after the results.", "structure": {"cell": {"a": 13.368, "c": 8.423}, "sites": [["Ba", "4d", 0, 0.5, 0.25], ["Ba", "16i", 0.1003, 0.1971, 0.2447], ["Ca", "8h", 0.2021, 0.3997, 0], ["Nb", "2a", 0, 0, 0], ["Nb", "2b", 0, 0, 0.5], ["Nb", "8h", 0.0982, 0.6943, 0], ["O", "4e", 0, 0, 0.2469], ["O", "8h", 0.0471, 0.3264, 0], ["O", "8h", 0.0565, 0.8627, 0], ["O", "8h", 0.1264, 0.5554, 0], ["O", "8h", 0.2393, 0.7385, 0], ["O", "8h", 0.3565, 0.4734, 0], ["O", "16i", 0.0963, 0.7093, 0.2313]], "relaxed_in": "r²SCAN", "starting_structure": "a calculated one from the Materials Project"}, "values": {"filled_shells": {"Ba 5p": {"electrons_per_atom": 5.9, "centre_eV": -10.61, "lower_mark_eV": -11.0, "upper_mark_eV": -9.9}, "Nb 4d": {"electrons_per_atom": 2.6, "centre_eV": -3.15, "lower_mark_eV": -4.1, "upper_mark_eV": -2.4}, "O 2p": {"electrons_per_atom": 5.1, "centre_eV": -1.68, "lower_mark_eV": -3.4, "upper_mark_eV": -0.4}}, "states_at_the_fermi_level_per_eV_per_atom": 0.3, "mean_states_per_eV_per_atom_in_ranges_from_the_fermi_level": {"−1.5 to 0 eV": 1.09, "−0.3 to 0 eV": 0.55, "0 to 0.3 eV": 0.14, "0 to 1.5 eV": 0.028}, "shares_at_the_fermi_level_percent": {"O 2p": 95, "Ba 5d": 2, "the rest": 2}, "states_at_the_fermi_level_per_eV_per_atom_of_its_element": {"Ba 5d": 0.033, "Ca 3d": 0.017, "Nb 4d": 0.005, "O 2p": 0.47}}, "ground_state": {"method": "r²SCAN", "program": "our DFT code", "energy_above_hull_meV_per_atom": 39, "magnetic_order": "ferromagnetic", "kind_of_order_is_decided_in_this_method": false}, "notes_on_the_results": {"notes": ["Within 1.5 eV of the Fermi level the density of states, per eV and atom and averaged over about 0.1 eV, is highest (1.40) at −0.55 eV. It stays above half of that from −1.83 to −0.23 eV, which reaches beyond those 1.5 eV. Within 1.5 eV of the Fermi level it is lowest (0.000) at the upper end of that range.", "The remaining notes are on the crystal's structure and ground state.", "The magnetic order is undecided, since the lowest states are too close to rank with confidence.", "The ground state's Fermi level lies about 0.1 eV below a gap of about 3.4 eV, with 2 holes between them for every 50 atoms. A functional without exact exchange, or a high symmetry, can spread out a carrier that the real crystal traps."]}, "run_times": {"this_property": ["Our DFT code, r²SCAN single point with density of states, 2 runs (50 atoms, 5×5×5 k-mesh, 9×9×9 k-mesh for the density of states, spin-polarised): 6.0 to 9.1 min each on 16 vCPUs (AMD EPYC).", "Of these, the runs added for the analysis of the shells (methods run: r²SCAN) used 95 vCPU-minutes.", "Of these, the runs added for the analysis of the Fermi level (methods run: r²SCAN) used 2.4 vCPU-hours.", "A calculation may also rest on runs that weren't added for it."]}}